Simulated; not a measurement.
{"material": "amorphous SiO₂/largely crystalline HfO₂ with an oxide layer of 75% Tl and 25% Al", "family": "dipole layers between amorphous silica and largely crystalline hafnia", "design": {"dopant": "Al", "codopant": "Tl", "share": 75}, "added_cations_1e14_per_cm2": {"Al": 1.81, "Tl": 5.44}, "method": "Learned potentials made this structure. NEP89 quenched the two films, and PET-MAD relaxed them, and then, with every mass set to 25 u, melted the middle of the stack at 5000 K, held it at 3200 K for 4.5 ps, cooled it to 1400 K in 9 ps and then to 100 K, and relaxed it. r²SCAN at 500 eV (PAW, Γ point, dipole correction) then relaxed it for up to 12 steps, towards 0.12 eV/Å. Atoms tagged 0 stayed where the potentials put them, and those tagged 2 moved as one body. The undoped stacks' and crystalline oxides' values were calculated beforehand in the DFT code, with the same PAW files. A threshold shift is the vacuum step of a blank, which is the same stack with a layer of HfO₂, less this stack's.", "check_against_measurements": "This method missed its check: for six elements, differences between mean shifts were 0.32 V off, where 0.25 was allowed and predicting no change gives 0.44. That supports a large change's direction, and not its size. The other quantities are unchecked. Measured with Al alone, in other stacks: +40 mV for each 10¹⁴/cm² (Suarez-Segovia et al., IEEE Electron Device Letters), and +0.12 V for 0.56 nm of its oxide (Zheng et al., IEEE Transactions on Electron Devices, 2022). No measured shift was compared for Tl.", "limits": "There is no silicon channel, gate metal or fixed charge, and the layer was put at the interface by hand. The potentials have no explicit long-range electrostatics. PET-MAD's energies favour large dipoles more than r²SCAN's do, so it probably exaggerates differences between layers. The slab's free faces can set its gap. The melt's height is fixed by an assumed volume for each oxide, which the added thickness mostly repeats.", "note": "This is one small glass. Its step scatters from glass to glass by 0.6 to 1.2 V, depending on the layer, so only the mean of many is a prediction. A state's shares are as the DFT code divides it among the atoms, and another division would give other shares.", "zero_of_the_shifts": "The blank only adds HfO₂ to HfO₂, which should shift nothing, yet its vacuum step lies 0.26 ± 0.05 V from that of the stack with no layer, for an unknown cause. So the zero of these shifts is unsure by about that much, and those from the blank were mostly more negative than the measured ones.", "threshold_shift_of_all_cells_V": {"mean": -1.077, "standard_error": 0.091, "cells": 123, "mean_from_the_stack_with_no_layer": -0.815}, "r2SCAN": {"vacuum_step_hafnia_less_silica_eV": -0.314, "slab_gap_eV": 3.442, "highest_filled_state_shares": {"O": 0.64, "Si": 0.01, "Hf": 0.02, "Tl": 0.32, "Al": 0.01}, "lowest_empty_state_shares": {"O": 0.37, "Si": 0.03, "Hf": 0.06, "Tl": 0.55, "Al": 0.0}, "threshold_shift_V": -1.592, "largest_force_left_eV_per_angstrom": 1.128, "dopants": {"Al": {"effective_coordination_number": 3.94, "oxygen_bond_angstrom": 1.782, "share_of_its_oxygens_on_Si": 0.0, "share_of_its_oxygens_on_Hf": 0.86}, "Tl": {"effective_coordination_number": 4.06, "oxygen_bond_angstrom": 2.679, "share_of_its_oxygens_on_Si": 0.5, "share_of_its_oxygens_on_Hf": 0.54}}, "Si_O_Si_bridges": 46, "oxygens_on_one_Si": 4, "O_O_bonds": 0}, "structure_from_the_learned_potentials": {"cell_angstrom": [10.5, 10.5, 29.0], "elements": "O O O O O Si O Si O O O O Si O Si O Si O Si O O O O Si O Si Si Si O Si O O O Si O Si Si O Si Si O O Si O O Si O Si O O O O O O O Si Si O O O O Si O O O O O O Si O O Si O Hf O O O O Hf Hf O O Hf O O Hf O O Hf O Hf O O O O O Hf O Hf O O O O O O O Hf O O O Hf Hf Hf O O Hf O Hf Hf O O O Hf Hf Hf O O O O O O Hf Hf Hf O O Hf O O O O O O Hf Tl Al O O O O Tl Tl Tl Tl Al O Tl O", "tags": "00010111010101100110000000010110111000000010110111001100010111111011110112222121121122112121222212112222122121122112121222111122211211121111121211111111111111", "positions_angstrom": [[1.98, 3.914, 7.997], [7.871, 2.614, 8.114], [5.545, 5.747, 6.618], [4.084, 7.464, 9.382], [4.013, 0.08, 6.038], [1.26, 1.48, 11.958], [4.355, 4.882, 10.937], [1.046, 4.604, 11.795], [9.98, 6.447, 5.237], [7.382, 4.506, 12.639], [4.756, 4.007, 8.386], [5.236, 0.15, 12.115], [0.583, 4.335, 8.726], [6.176, 8.85, 10.486], [2.972, 7.881, 10.557], [0.914, 9.46, 8.976], [7.845, 2.907, 6.499], [1.063, 3.039, 12.166], [2.086, 10.442, 9.543], [8.814, 4.104, 5.978], [8.344, 1.584, 5.664], [6.611, 7.559, 8.296], [1.002, 4.284, 5.583], [5.262, 9.753, 6.654], [1.362, 9.98, 6.462], [8.335, 0.04, 6.186], [10.143, 5.045, 6.077], [8.732, 0.92, 11.879], [5.351, 8.254, 6.031], [6.666, 3.11, 12.187], [10.299, 0.797, 12.449], [2.798, 0.661, 8.29], [10.113, 5.088, 12.421], [6.343, 9.403, 12.014], [2.771, 1.164, 12.617], [9.176, 7.733, 5.875], [5.084, 4.227, 6.817], [10.095, 8.07, 7.172], [2.203, 3.553, 6.408], [0.196, 9.522, 7.527], [6.27, 3.27, 6.249], [4.989, 9.603, 8.241], [4.29, 1.48, 12.009], [9.394, 0.018, 7.441], [8.73, 1.419, 10.333], [4.815, 3.618, 10.01], [2.123, 1.965, 6.104], [3.899, 5.779, 12.26], [7.904, 10.03, 12.041], [6.324, 3.203, 10.57], [6.756, 10.362, 6.526], [8.835, 9.25, 5.257], [1.482, 7.39, 10.574], [3.75, 7.355, 11.897], [10.26, 2.956, 8.899], [2.582, 0.539, 6.691], [6.294, 7.138, 6.748], [3.046, 9.546, 10.481], [7.734, 7.048, 6.067], [4.858, 5.714, 13.554], [8.664, 4.146, 10.386], [8.607, 5.15, 11.694], [8.342, 6.674, 11.447], [2.339, 5.243, 12.558], [1.363, 1.069, 10.421], [10.331, 5.324, 7.679], [4.027, 2.24, 10.548], [1.006, 4.831, 10.197], [8.771, 2.792, 9.462], [5.223, 2.614, 12.841], [3.7, 4.014, 6.0], [5.423, 8.35, 9.166], [8.396, 0.659, 16.498], [1.66, 7.449, 22.236], [5.158, 0.766, 23.763], [10.41, 1.079, 21.937], [5.156, 3.573, 23.701], [1.676, 7.66, 20.126], [8.661, 2.199, 22.231], [6.349, 6.962, 14.718], [7.807, 2.026, 12.642], [1.658, 0.766, 23.758], [3.394, 3.81, 19.589], [0.291, 10.331, 17.886], [5.161, 8.826, 23.709], [5.161, 7.45, 22.24], [0.031, 5.187, 17.85], [1.677, 10.193, 19.977], [3.411, 10.115, 23.335], [3.416, 10.427, 18.059], [10.411, 10.117, 23.333], [5.095, 2.427, 20.144], [3.409, 1.08, 21.943], [8.66, 6.014, 23.761], [5.155, 6.012, 23.763], [6.914, 8.858, 21.758], [1.752, 1.124, 18.579], [10.409, 6.332, 21.941], [5.116, 1.08, 18.577], [5.109, 6.37, 16.194], [1.658, 6.013, 23.756], [3.409, 6.333, 21.941], [1.656, 3.573, 23.696], [6.909, 6.334, 21.948], [1.7, 2.428, 20.088], [3.403, 3.603, 21.746], [10.407, 4.862, 23.325], [5.16, 10.211, 20.041], [10.409, 8.853, 21.755], [6.583, 2.42, 18.021], [10.224, 3.831, 19.449], [3.406, 4.863, 23.327], [5.158, 2.199, 22.234], [3.24, 5.169, 18.001], [3.291, 7.718, 18.091], [6.911, 10.116, 23.339], [3.42, 2.392, 18.136], [1.658, 2.198, 22.227], [6.94, 8.895, 19.59], [1.663, 8.824, 23.705], [8.658, 3.575, 23.7], [10.404, 3.604, 21.742], [1.618, 6.323, 18.547], [4.947, 6.482, 18.215], [10.38, 9.007, 19.588], [8.653, 2.578, 20.13], [6.908, 3.607, 21.748], [6.91, 1.084, 21.95], [8.661, 8.825, 23.713], [10.386, 2.263, 18.151], [7.935, 6.199, 15.755], [6.908, 4.864, 23.332], [6.933, 3.601, 19.604], [3.424, 9.054, 19.674], [5.285, 4.876, 19.423], [8.664, 0.767, 23.76], [8.731, 6.594, 17.583], [8.674, 10.257, 19.348], [5.087, 7.686, 20.031], [6.871, 7.225, 18.297], [8.35, 4.884, 18.96], [3.418, 8.857, 21.753], [8.669, 8.521, 16.92], [8.661, 7.452, 22.241], [0.138, 7.815, 12.488], [7.421, 9.659, 16.546], [6.337, 10.015, 17.898], [8.714, 7.793, 20.082], [6.335, 8.803, 15.494], [6.251, 8.212, 13.047], [3.859, 9.146, 15.705], [8.838, 8.2, 9.78], [3.752, 4.291, 15.407], [7.778, 2.958, 15.807], [9.278, 0.818, 18.016], [0.119, 7.644, 18.079], [0.2, 9.062, 15.797], [1.557, 4.878, 19.917]]}, "structure_after_r2SCAN": {"cell_angstrom": [10.5, 10.5, 29.0], "elements": "O O O O O Si O Si O O O O Si O Si O Si O Si O O O O Si O Si Si Si O Si O O O Si O Si Si O Si Si O O Si O O Si O Si O O O O O O O Si Si O O O O Si O O O O O O Si O O Si O Hf O O O O Hf Hf O O Hf O O Hf O O Hf O Hf O O O O O Hf O Hf O O O O O O O Hf O O O Hf Hf Hf O O Hf O Hf Hf O O O Hf Hf Hf O O O O O O Hf Hf Hf O O Hf O O O O O O Hf Tl Al O O O O Tl Tl Tl Tl Al O Tl O", "tags": "00010111010101100110000000010110111000000010110111001100010111111011110112222121121122112121222212112222122121122112121222111122211211121111121211111111111111", "positions_angstrom": [[1.98, 3.914, 7.997], [7.871, 2.614, 8.114], [5.545, 5.747, 6.618], [4.021, 7.486, 9.361], [4.013, 0.08, 6.038], [1.147, 1.525, 11.91], [4.281, 4.951, 10.936], [0.878, 4.637, 11.746], [9.98, 6.447, 5.237], [7.277, 4.538, 12.576], [4.756, 4.007, 8.386], [5.165, 0.313, 11.907], [0.583, 4.335, 8.726], [6.065, 8.792, 10.548], [2.905, 7.932, 10.526], [0.914, 9.46, 8.976], [7.845, 2.907, 6.499], [0.831, 3.07, 12.09], [2.052, 10.476, 9.538], [8.814, 4.104, 5.978], [8.344, 1.584, 5.664], [6.611, 7.559, 8.296], [1.002, 4.284, 5.583], [5.262, 9.753, 6.654], [1.362, 9.98, 6.462], [8.335, 0.04, 6.186], [10.143, 5.045, 6.077], [8.648, 0.948, 11.842], [5.351, 8.254, 6.031], [6.576, 3.126, 12.161], [10.212, 0.798, 12.406], [2.798, 0.661, 8.29], [9.972, 5.18, 12.369], [6.202, 9.538, 11.994], [2.654, 1.288, 12.576], [9.176, 7.733, 5.875], [5.084, 4.227, 6.817], [10.095, 8.07, 7.172], [2.203, 3.553, 6.408], [0.196, 9.522, 7.527], [6.27, 3.27, 6.249], [4.989, 9.603, 8.241], [4.178, 1.594, 11.972], [9.394, 0.018, 7.441], [8.698, 1.419, 10.296], [4.743, 3.675, 10.008], [2.123, 1.965, 6.104], [3.725, 5.811, 12.235], [7.793, 10.075, 11.956], [6.234, 3.225, 10.549], [6.756, 10.362, 6.526], [8.835, 9.25, 5.257], [1.418, 7.433, 10.546], [3.643, 7.412, 11.891], [10.26, 2.956, 8.899], [2.582, 0.539, 6.691], [6.294, 7.138, 6.748], [3.002, 9.586, 10.482], [7.734, 7.048, 6.067], [4.5, 5.866, 13.618], [8.607, 4.133, 10.36], [8.468, 5.189, 11.615], [8.183, 6.681, 11.261], [2.168, 5.273, 12.482], [1.292, 1.102, 10.38], [10.331, 5.324, 7.679], [3.883, 2.356, 10.521], [0.938, 4.899, 10.167], [8.765, 2.794, 9.448], [5.115, 2.701, 12.805], [3.7, 4.014, 6.0], [5.391, 8.337, 9.17], [6.141, 1.265, 15.832], [-0.727, 8.284, 21.665], [2.77, 1.601, 23.193], [8.022, 1.915, 21.366], [2.769, 4.408, 23.13], [-0.705, 8.525, 19.545], [6.273, 3.034, 21.66], [4.819, 7.741, 14.667], [7.734, 2.059, 12.589], [-0.73, 1.602, 23.188], [1.048, 4.642, 19.017], [-2.048, 11.099, 17.294], [2.774, 9.662, 23.139], [2.774, 8.286, 21.669], [-2.321, 5.973, 17.475], [-0.694, 11.067, 19.429], [1.023, 10.95, 22.764], [1.043, 11.252, 17.506], [8.024, 10.952, 22.762], [2.723, 3.228, 19.563], [1.022, 1.916, 21.372], [6.273, 6.849, 23.19], [2.768, 6.848, 23.192], [4.526, 9.694, 21.187], [-0.628, 1.936, 17.986], [8.022, 7.168, 21.37], [2.757, 1.901, 17.953], [3.01, 7.217, 15.68], [-0.729, 6.848, 23.186], [1.022, 7.169, 21.37], [-0.731, 4.409, 23.125], [4.522, 7.169, 21.377], [-0.729, 3.286, 19.486], [1.016, 4.438, 21.175], [8.02, 5.698, 22.755], [2.828, 11.045, 19.439], [8.022, 9.689, 21.184], [4.193, 3.263, 17.419], [7.906, 4.562, 18.983], [1.018, 5.698, 22.756], [2.771, 3.034, 21.663], [0.881, 5.99, 17.405], [0.931, 8.534, 17.536], [4.524, 10.952, 22.768], [1.046, 3.222, 17.564], [-0.729, 3.033, 21.657], [4.533, 9.765, 19.015], [-0.724, 9.66, 23.134], [6.271, 4.41, 23.129], [8.017, 4.44, 21.172], [-0.72, 7.135, 18.014], [2.6, 7.316, 17.665], [8.06, 9.867, 19.034], [6.277, 3.32, 19.565], [4.52, 4.443, 21.177], [4.522, 1.919, 21.379], [6.274, 9.661, 23.142], [7.992, 3.042, 17.577], [5.834, 6.446, 15.832], [4.52, 5.699, 22.761], [4.567, 4.376, 19.045], [1.055, 9.889, 19.099], [2.934, 5.679, 18.819], [6.277, 1.602, 23.19], [6.448, 7.357, 17.465], [6.286, 11.0, 18.648], [2.666, 8.52, 19.481], [4.497, 8.059, 17.881], [6.035, 5.704, 18.696], [1.031, 9.692, 21.183], [5.988, 8.91, 15.956], [6.274, 8.288, 21.67], [0.069, 7.85, 12.477], [5.003, 10.447, 15.836], [3.944, 10.778, 17.241], [6.386, 8.603, 19.492], [3.947, 9.703, 14.647], [6.048, 8.59, 13.234], [1.622, 9.715, 15.088], [8.763, 8.314, 9.789], [2.449, 4.677, 15.331], [6.222, 4.168, 15.322], [6.929, 1.572, 17.338], [-2.287, 8.498, 17.517], [-2.339, 9.69, 15.157], [-0.703, 5.753, 19.425]]}, "run_times": ["melt and quench of 2 cells with the learned potential PET-MAD, 64 runs (158 atoms): 2,006 to 5,754 s each on 4 vCPUs (AMD EPYC, Intel Xeon).", "r²SCAN relaxation, 123 runs (158 atoms): 98 to 1,261 s each on 16 vCPUs (AMD EPYC, Intel Xeon).", "HSE06 single point, 4 runs (158 atoms): 378 to 661 s each on 16 vCPUs (AMD EPYC, Intel Xeon)."]}